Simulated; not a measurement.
{"material": "amorphous B₀.₆Y₀.₄O₁.₂₉N₀.₁₄ on Si₃Ge", "family": "amorphous insulators on silicon, germanium and other cubic channels", "design": {"channel": "Si3Ge", "host": "B", "guest": "Y", "share": 0.4, "nitrogen": 0.1}, "what": "one periodic stack of amorphous B₀.₆Y₀.₄O₁.₂₉N₀.₁₄ and Si₃Ge(001), with two interfaces", "formula": "Y22B33Ge24N9O85Si64", "method": "A stack is periodic, with two abrupt interfaces on Si₃Ge(001), and has no native oxide, interlayer, hydrogen or fixed charge. The insulator has just enough extra anions to take the electrons of the faces' cut bonds. The channel is an unstrained, ordered cell of eight atoms, and not a random alloy. The insulator was melted and quenched between the faces by the learned potential PET-MAD, with every mass set to 25 u, under restraints that keep the channel whole, its back bonds free of anions, the anions apart and the film unpolarised. Then r²SCAN relaxed it for up to about eight steps at one k-point, with the channel's inner planes held, and lined up the two sides by the potentials at their atoms. The insulator's edges are medians over 6 cells of the glass alone, which PET-MAD quenched and r²SCAN relaxed. They are from PBE0 with 1/ε∞ of exact exchange, in one snapshot of PET-MAD's zero-point and 300 K vibrations. The channel's edges are HSE06's at r²SCAN's lattice, with the valence edge raised as spin–orbit coupling raises r²SCAN's. The code is our DFT code, but for the channel's lattice and spin–orbit shift and the glass's ε∞, which are VASP's.", "check_against_measurements": {"summary": "This method failed its check, against internal photoemission from one group on 12 channels and photoemission from seven groups on silicon. Between channels, a change in the insulator's conduction edge over the channel's valence edge was 0.68 eV off (root mean square), where 0.5 was allowed and predicting no change gives 0.70. A change of insulator was 0.69 eV off for electrons, against 0.64, and 0.87 for holes, against 0.92. Without silica, both were about twice as far off as predicting no change. Against internal photoemission, the conduction edges of insulators other than silica lay 0.5 eV too low on silicon, on average, and 0.5 eV too high on germanium. Barriers for holes were 0.7 eV too high on average, and Al₂O₃'s and HfO₂'s on silicon 0.9 to 2.3 eV too high. Nine of the alloy channels weren't compared, SiGe among them. The channel's gap, which the barrier for electrons subtracts, is unchecked, as are the density, the permittivity and the bonds.", "properties": {}}, "caveats": ["The potential feels no long-range field, and it sets where the ions near the interface end up, and so the interface's dipole. Melting eight pairs again in r²SCAN moved their mean barriers by up to 0.7 eV, and the standard errors leave that out.", "A stack has a gap if r²SCAN gives it over 0.3 eV at its one k-point. The others are averaged in, and the mean is unsound if they are the majority.", "By our own rule, a cell is partly crystallised if its cations' strongest Bragg peak is over half a perfect crystal's. Glassy ones have 0.15 to 0.4 of it, and some lie between.", "The hybrid's gaps of these glasses can miss those of real films by about 2 eV either way. Silica's is 9.9 eV against a measured 8.9 (Afanas'ev and Stesmans, 2000)."], "this_stack": {"electron_barrier_ev": 3.796, "hole_barrier_ev": 2.149, "r2scan_gap_at_one_k_point_ev": 0.155}, "mean_of_all_stacks": {"electron_barrier_ev": 2.409, "hole_barrier_ev": 3.536, "percent_with_a_gap": 90.0}, "partly_crystallised": false, "strongest_bragg_peak_of_the_cations": 0.172, "mean_atom_of_the_channel_faces": {"bonds_to_insulator_anions": 1.688, "bonds_to_insulator_cations": 0.0, "bonds_along_the_face": 0.125, "share_with_under_four_bonds": 0.188}, "largest_force_left_ev_angstrom": 0.317, "quench_ps": 13.8, "structure_from_learned_potential": {"lattice_angstrom": [[10.99, 0.0, 0.0], [0.0, 10.99, 0.0], [0.0, 0.0, 31.602]], "sites_fractional": [["Si", 0.9974, 0.9654, 0.4419], ["Si", 0.2959, 0.2926, 0.4263], ["Si", 0.0267, 0.518, 0.434], ["Si", 0.2333, 0.724, 0.4359], ["Si", 0.5163, 0.0362, 0.4381], ["Si", 0.7252, 0.2105, 0.4251], ["Si", 0.4503, 0.4497, 0.4327], ["Si", 0.7795, 0.7647, 0.4443], ["Ge", 0.1287, 0.3762, 0.3891], ["Si", 0.3839, 0.1308, 0.3887], ["Ge", 0.1266, 0.8662, 0.3918], ["Si", 0.3781, 0.6205, 0.3928], ["Ge", 0.6232, 0.3769, 0.3925], ["Si", 0.8933, 0.1154, 0.3951], ["Ge", 0.6229, 0.8701, 0.4002], ["Si", 0.8792, 0.63, 0.3946], ["Si", 0.0003, 0.2478, 0.3485], ["Ge", 0.2509, 0.0008, 0.3489], ["Si", 0.9983, 0.748, 0.3476], ["Ge", 0.2533, 0.5049, 0.3458], ["Si", 0.5034, 0.2517, 0.3454], ["Ge", 0.7484, 0.9964, 0.3511], ["Si", 0.5026, 0.7504, 0.3507], ["Ge", 0.7547, 0.5053, 0.3495], ["Si", 0.1236, 0.1264, 0.3043], ["Si", 0.3764, 0.3736, 0.3043], ["Si", 0.1236, 0.6264, 0.3043], ["Si", 0.3764, 0.8736, 0.3043], ["Si", 0.6236, 0.1264, 0.3043], ["Si", 0.8764, 0.3736, 0.3043], ["Si", 0.6236, 0.6264, 0.3043], ["Si", 0.8764, 0.8736, 0.3043], ["Si", 0.9986, 0.0014, 0.2618], ["Si", 0.2514, 0.2486, 0.2618], ["Si", 0.9986, 0.5014, 0.2618], ["Si", 0.2514, 0.7486, 0.2618], ["Si", 0.4986, 0.0014, 0.2618], ["Si", 0.7514, 0.2486, 0.2618], ["Si", 0.4986, 0.5014, 0.2618], ["Si", 0.7514, 0.7486, 0.2618], ["Ge", 0.1236, 0.3736, 0.2183], ["Si", 0.3764, 0.1264, 0.2183], ["Ge", 0.1236, 0.8736, 0.2183], ["Si", 0.3764, 0.6264, 0.2183], ["Ge", 0.6236, 0.3736, 0.2183], ["Si", 0.8764, 0.1264, 0.2183], ["Ge", 0.6236, 0.8736, 0.2183], ["Si", 0.8764, 0.6264, 0.2183], ["Si", 0.9986, 0.2486, 0.1739], ["Ge", 0.2514, 0.0014, 0.1739], ["Si", 0.9986, 0.7486, 0.1739], ["Ge", 0.2514, 0.5014, 0.1739], ["Si", 0.4986, 0.2486, 0.1739], ["Ge", 0.7514, 0.0014, 0.1739], ["Si", 0.4986, 0.7486, 0.1739], ["Ge", 0.7514, 0.5014, 0.1739], ["Si", 0.1236, 0.1264, 0.1304], ["Si", 0.3764, 0.3736, 0.1304], ["Si", 0.1236, 0.6264, 0.1304], ["Si", 0.3764, 0.8736, 0.1304], ["Si", 0.6236, 0.1264, 0.1304], ["Si", 0.8764, 0.3736, 0.1304], ["Si", 0.6236, 0.6264, 0.1304], ["Si", 0.8764, 0.8736, 0.1304], ["Si", 0.9939, 0.0056, 0.0871], ["Si", 0.2536, 0.2491, 0.0899], ["Si", 0.0067, 0.4884, 0.0884], ["Si", 0.2531, 0.7463, 0.0902], ["Si", 0.5084, 0.9909, 0.0884], ["Si", 0.7547, 0.2502, 0.0835], ["Si", 0.496, 0.5063, 0.0841], ["Si", 0.7472, 0.7496, 0.0867], ["Ge", 0.1366, 0.3665, 0.0424], ["Si", 0.3756, 0.1165, 0.0517], ["Ge", 0.1136, 0.8597, 0.051], ["Si", 0.37, 0.6389, 0.041], ["Ge", 0.6097, 0.3663, 0.0378], ["Si", 0.8959, 0.1381, 0.0373], ["Ge", 0.6153, 0.8613, 0.0379], ["Si", 0.8798, 0.6171, 0.0496], ["Si", 0.0741, 0.2164, 0.9879], ["Ge", 0.2436, 0.9878, 0.0112], ["Si", 0.0148, 0.7189, 0.0056], ["Ge", 0.2405, 0.5149, 0.9947], ["Si", 0.5, 0.2005, 0.9993], ["Ge", 0.7454, 0.0133, 0.0007], ["Si", 0.4411, 0.7898, 0.9878], ["Ge", 0.7554, 0.5023, 0.0018], ["O", 0.2781, 0.0371, 0.6167], ["O", 0.6268, 0.8809, 0.8702], ["O", 0.9073, 0.8226, 0.6726], ["Y", 0.0234, 0.1052, 0.5445], ["O", 0.2545, 0.1466, 0.5362], ["N", 0.4111, 0.301, 0.5304], ["O", 0.8672, 0.9921, 0.5484], ["B", 0.8306, 0.1097, 0.8331], ["N", 0.3618, 0.4265, 0.6373], ["B", 0.1394, 0.8586, 0.8651], ["N", 0.8214, 0.4518, 0.5671], ["Y", 0.5763, 0.1149, 0.5352], ["O", 0.3177, 0.3992, 0.7143], ["O", 0.0756, 0.0101, 0.4812], ["B", 0.7888, 0.3309, 0.8934], ["B", 0.7717, 0.3531, 0.551], ["O", 0.0287, 0.9305, 0.8558], ["Y", 0.9231, 0.8988, 0.9183], ["B", 0.6673, 0.8186, 0.7236], ["O", 0.7359, 0.6959, 0.4851], ["O", 0.7213, 0.1533, 0.8455], ["B", 0.0399, 0.1467, 0.7234], ["B", 0.0341, 0.1781, 0.6484], ["B", 0.9509, 0.9177, 0.8211], ["B", 0.3434, 0.3491, 0.6737], ["O", 0.1478, 0.8926, 0.6495], ["O", 0.8296, 0.7915, 0.575], ["O", 0.7267, 0.7747, 0.7569], ["B", 0.3994, 0.3032, 0.8855], ["Y", 0.5802, 0.6648, 0.7836], ["B", 0.3055, 0.5248, 0.7183], ["N", 0.1533, 0.0882, 0.9753], ["Y", 0.8317, 0.5688, 0.8839], ["O", 0.2138, 0.9274, 0.7417], ["B", 0.817, 0.9059, 0.6676], ["O", 0.9355, 0.7946, 0.9728], ["O", 0.1027, 0.7859, 0.9023], ["O", 0.9566, 0.2717, 0.6584], ["O", 0.4294, 0.5647, 0.821], ["Y", 0.295, 0.0357, 0.6862], ["O", 0.9815, 0.4464, 0.4756], ["B", 0.2866, 0.9892, 0.77], ["O", 0.6988, 0.248, 0.7615], ["O", 0.3484, 0.2268, 0.6711], ["O", 0.5068, 0.2534, 0.8729], ["O", 0.0434, 0.5865, 0.8791], ["O", 0.241, 0.6132, 0.9035], ["B", 0.7277, 0.5263, 0.6502], ["O", 0.6817, 0.1823, 0.692], ["Y", 0.4635, 0.603, 0.6104], ["O", 0.6221, 0.1203, 0.9888], ["O", 0.5293, 0.486, 0.553], ["O", 0.6892, 0.5007, 0.7839], ["O", 0.2414, 0.9397, 0.871], ["O", 0.5458, 0.744, 0.5655], ["B", 0.6894, 0.7733, 0.871], ["N", 0.6614, 0.5977, 0.6273], ["O", 0.2587, 0.5539, 0.5841], ["O", 0.4937, 0.7137, 0.9486], ["O", 0.4457, 0.9342, 0.5571], ["Y", 0.2133, 0.2959, 0.7824], ["Y", 0.006, 0.7791, 0.6111], ["B", 0.4245, 0.1768, 0.7642], ["O", 0.9763, 0.8337, 0.7915], ["Y", 0.0255, 0.8783, 0.7243], ["O", 0.4374, 0.0216, 0.4802], ["O", 0.9579, 0.0652, 0.7364], ["B", 0.188, 0.9528, 0.6133], ["B", 0.7876, 0.9102, 0.5646], ["B", 0.9773, 0.2866, 0.8485], ["O", 0.5442, 0.7829, 0.7205], ["Y", 0.4393, 0.6151, 0.8914], ["O", 0.8185, 0.9975, 0.6404], ["O", 0.6358, 0.6666, 0.8585], ["O", 0.2229, 0.5818, 0.6949], ["O", 0.2268, 0.5043, 0.7968], ["B", 0.4734, 0.8145, 0.6831], ["O", 0.8659, 0.5926, 0.8155], ["O", 0.1427, 0.474, 0.5257], ["O", 0.8953, 0.4539, 0.7609], ["O", 0.723, 0.2585, 0.5348], ["O", 0.0161, 0.2966, 0.5283], ["O", 0.7818, 0.5348, 0.9507], ["B", 0.1472, 0.5495, 0.56], ["Y", 0.9678, 0.4441, 0.6184], ["O", 0.1098, 0.6222, 0.9859], ["O", 0.5278, 0.1617, 0.5992], ["O", 0.8068, 0.772, 0.8851], ["O", 0.4683, 0.9372, 0.6739], ["O", 0.3856, 0.4228, 0.8973], ["O", 0.0676, 0.3044, 0.9476], ["O", 0.0566, 0.2565, 0.7425], ["B", 0.5505, 0.8685, 0.5642], ["O", 0.4382, 0.2012, 0.9535], ["B", 0.5021, 0.8972, 0.8735], ["O", 0.8467, 0.9877, 0.8236], ["O", 0.2894, 0.2395, 0.8833], ["O", 0.7653, 0.2591, 0.9254], ["B", 0.3069, 0.8661, 0.8381], ["O", 0.4203, 0.8107, 0.8572], ["O", 0.141, 0.916, 0.574], ["O", 0.9349, 0.1809, 0.8309], ["N", 0.6352, 0.1257, 0.4532], ["O", 0.0984, 0.1247, 0.6837], ["O", 0.4293, 0.2848, 0.7862], ["O", 0.5227, 0.1323, 0.7414], ["B", 0.0452, 0.402, 0.5113], ["Y", 0.7118, 0.6296, 0.553], ["Y", 0.6128, 0.3227, 0.8183], ["B", 0.3093, 0.2397, 0.5127], ["O", 0.4202, 0.7274, 0.6616], ["Y", 0.2854, 0.9425, 0.5197], ["O", 0.0627, 0.6743, 0.7314], ["O", 0.1973, 0.7812, 0.8324], ["O", 0.3455, 0.9291, 0.8021], ["O", 0.7731, 0.9969, 0.9452], ["O", 0.4772, 0.4691, 0.4821], ["Y", 0.3024, 0.0685, 0.9217], ["N", 0.6589, 0.9437, 0.5689], ["O", 0.4701, 0.9995, 0.8929], ["O", 0.3791, 0.5781, 0.7498], ["B", 0.4723, 0.4174, 0.5239], ["O", 0.0904, 0.3276, 0.8391], ["O", 0.8032, 0.4561, 0.67], ["O", 0.8842, 0.8714, 0.4512], ["O", 0.1297, 0.62, 0.4452], ["Y", 0.6266, 0.1262, 0.9112], ["Y", 0.1731, 0.4074, 0.9008], ["Y", 0.624, 0.0438, 0.6417], ["B", 0.1308, 0.6625, 0.8965], ["Y", 0.8498, 0.3067, 0.717], ["O", 0.0552, 0.1381, 0.61], ["O", 0.0494, 0.6099, 0.5745], ["Y", 0.0568, 0.6393, 0.7995], ["O", 0.2536, 0.2602, 0.4738], ["O", 0.7088, 0.8944, 0.692], ["O", 0.1577, 0.3795, 0.6115], ["Y", 0.3439, 0.2236, 0.5982], ["N", 0.3086, 0.1156, 0.7604], ["O", 0.037, 0.6077, 0.6585], ["O", 0.7108, 0.41, 0.8726], ["B", 0.8165, 0.5147, 0.7854], ["B", 0.6337, 0.1865, 0.7313], ["N", 0.3498, 0.9085, 0.9757], ["B", 0.3426, 0.5472, 0.7914], ["O", 0.2796, 0.7879, 0.4774], ["B", 0.2549, 0.4544, 0.6135], ["B", 0.1017, 0.6199, 0.6945], ["O", 0.9112, 0.3535, 0.8779]]}, "structure_after_r2scan": {"lattice_angstrom": [[10.99, 0.0, 0.0], [0.0, 10.99, 0.0], [0.0, 0.0, 31.602]], "sites_fractional": [["Si", 0.9949, 0.965, 0.4427], ["Si", 0.2929, 0.294, 0.4265], ["Si", 0.0211, 0.5206, 0.4336], ["Si", 0.2306, 0.7223, 0.4375], ["Si", 0.5117, 0.0394, 0.4388], ["Si", 0.7248, 0.2108, 0.425], ["Si", 0.4473, 0.4485, 0.4314], ["Si", 0.7786, 0.7634, 0.4446], ["Ge", 0.1253, 0.3766, 0.389], ["Si", 0.378, 0.1318, 0.3879], ["Ge", 0.1265, 0.8671, 0.3929], ["Si", 0.3761, 0.6212, 0.3937], ["Ge", 0.6223, 0.3771, 0.3926], ["Si", 0.8941, 0.115, 0.3958], ["Ge", 0.6218, 0.8707, 0.3991], ["Si", 0.8763, 0.6314, 0.3926], ["Si", 0.999, 0.247, 0.3487], ["Ge", 0.2496, 0.9988, 0.3486], ["Si", 0.9994, 0.7501, 0.3479], ["Ge", 0.253, 0.505, 0.3464], ["Si", 0.5033, 0.2501, 0.3461], ["Ge", 0.7495, 0.9975, 0.3516], ["Si", 0.5004, 0.7491, 0.3507], ["Ge", 0.753, 0.5041, 0.349], ["Si", 0.1236, 0.1264, 0.3043], ["Si", 0.3764, 0.3736, 0.3043], ["Si", 0.1236, 0.6264, 0.3043], ["Si", 0.3764, 0.8736, 0.3043], ["Si", 0.6236, 0.1264, 0.3043], ["Si", 0.8764, 0.3736, 0.3043], ["Si", 0.6236, 0.6264, 0.3043], ["Si", 0.8764, 0.8736, 0.3043], ["Si", 0.9986, 0.0014, 0.2618], ["Si", 0.2514, 0.2486, 0.2618], ["Si", 0.9986, 0.5014, 0.2618], ["Si", 0.2514, 0.7486, 0.2618], ["Si", 0.4986, 0.0014, 0.2618], ["Si", 0.7514, 0.2486, 0.2618], ["Si", 0.4986, 0.5014, 0.2618], ["Si", 0.7514, 0.7486, 0.2618], ["Ge", 0.1236, 0.3736, 0.2183], ["Si", 0.3764, 0.1264, 0.2183], ["Ge", 0.1236, 0.8736, 0.2183], ["Si", 0.3764, 0.6264, 0.2183], ["Ge", 0.6236, 0.3736, 0.2183], ["Si", 0.8764, 0.1264, 0.2183], ["Ge", 0.6236, 0.8736, 0.2183], ["Si", 0.8764, 0.6264, 0.2183], ["Si", 0.9986, 0.2486, 0.1739], ["Ge", 0.2514, 0.0014, 0.1739], ["Si", 0.9986, 0.7486, 0.1739], ["Ge", 0.2514, 0.5014, 0.1739], ["Si", 0.4986, 0.2486, 0.1739], ["Ge", 0.7514, 0.0014, 0.1739], ["Si", 0.4986, 0.7486, 0.1739], ["Ge", 0.7514, 0.5014, 0.1739], ["Si", 0.1236, 0.1264, 0.1304], ["Si", 0.3764, 0.3736, 0.1304], ["Si", 0.1236, 0.6264, 0.1304], ["Si", 0.3764, 0.8736, 0.1304], ["Si", 0.6236, 0.1264, 0.1304], ["Si", 0.8764, 0.3736, 0.1304], ["Si", 0.6236, 0.6264, 0.1304], ["Si", 0.8764, 0.8736, 0.1304], ["Si", 0.9913, 0.0079, 0.0873], ["Si", 0.2527, 0.2508, 0.091], ["Si", 0.9998, 0.4953, 0.089], ["Si", 0.2466, 0.7519, 0.0905], ["Si", 0.5055, 0.9943, 0.0884], ["Si", 0.7504, 0.2544, 0.083], ["Si", 0.4968, 0.5069, 0.0843], ["Si", 0.7433, 0.7517, 0.0865], ["Ge", 0.1227, 0.3585, 0.0444], ["Si", 0.3703, 0.1185, 0.0524], ["Ge", 0.1121, 0.8678, 0.0497], ["Si", 0.3808, 0.6538, 0.0428], ["Ge", 0.605, 0.3693, 0.0358], ["Si", 0.8915, 0.1414, 0.0372], ["Ge", 0.6135, 0.8668, 0.0369], ["Si", 0.8717, 0.6194, 0.049], ["Si", 0.0608, 0.2178, 0.989], ["Ge", 0.2425, 0.9953, 0.01], ["Si", 0.0049, 0.7266, 0.0076], ["Ge", 0.2178, 0.5392, 0.0181], ["Si", 0.4899, 0.205, 0.0003], ["Ge", 0.7389, 0.0241, 0.0008], ["Si", 0.4415, 0.802, 0.9873], ["Ge", 0.7499, 0.5076, 0.9985], ["O", 0.2758, 0.0416, 0.6229], ["O", 0.6031, 0.8876, 0.8765], ["O", 0.8925, 0.8286, 0.6722], ["Y", 0.0202, 0.1022, 0.5469], ["O", 0.2489, 0.1461, 0.5364], ["N", 0.4051, 0.3002, 0.5303], ["O", 0.8864, 0.9632, 0.5609], ["B", 0.811, 0.12, 0.8346], ["N", 0.3528, 0.4337, 0.6292], ["B", 0.1187, 0.8711, 0.8649], ["N", 0.8211, 0.4438, 0.568], ["Y", 0.5665, 0.1184, 0.536], ["O", 0.3723, 0.4378, 0.7068], ["O", 0.0692, 0.0037, 0.4837], ["B", 0.7565, 0.3475, 0.8978], ["B", 0.7727, 0.3429, 0.553], ["O", 0.0032, 0.9332, 0.8547], ["Y", 0.9036, 0.8986, 0.9176], ["B", 0.6446, 0.8189, 0.725], ["O", 0.7342, 0.692, 0.4846], ["O", 0.702, 0.1614, 0.8485], ["B", 0.0435, 0.1755, 0.7235], ["B", 0.0393, 0.1915, 0.6495], ["B", 0.933, 0.9334, 0.8172], ["B", 0.3568, 0.3717, 0.6691], ["O", 0.1276, 0.9034, 0.651], ["O", 0.8058, 0.7743, 0.5781], ["O", 0.692, 0.7898, 0.7626], ["B", 0.3803, 0.3214, 0.8875], ["Y", 0.5516, 0.6638, 0.7819], ["B", 0.3029, 0.5356, 0.7171], ["N", 0.1475, 0.0966, 0.9758], ["Y", 0.8137, 0.577, 0.8776], ["O", 0.2101, 0.9407, 0.7398], ["B", 0.7992, 0.9085, 0.6692], ["O", 0.9304, 0.7991, 0.9729], ["O", 0.0906, 0.8029, 0.904], ["O", 0.9557, 0.2783, 0.6603], ["O", 0.4016, 0.5757, 0.8233], ["Y", 0.3058, 0.0621, 0.6914], ["O", 0.9634, 0.4464, 0.4724], ["B", 0.2718, 0.9921, 0.7728], ["O", 0.6636, 0.2349, 0.7613], ["O", 0.35, 0.2487, 0.6713], ["O", 0.4869, 0.2722, 0.875], ["O", 0.0233, 0.6044, 0.8817], ["O", 0.2209, 0.6251, 0.908], ["B", 0.7033, 0.5124, 0.6481], ["O", 0.6439, 0.1729, 0.6913], ["Y", 0.4478, 0.611, 0.6058], ["O", 0.608, 0.1201, 0.9895], ["O", 0.5242, 0.4859, 0.5512], ["O", 0.6676, 0.506, 0.7865], ["O", 0.2178, 0.9567, 0.8685], ["O", 0.5424, 0.7447, 0.5617], ["B", 0.6655, 0.7806, 0.8717], ["N", 0.6396, 0.589, 0.6263], ["O", 0.2428, 0.5582, 0.5778], ["O", 0.4889, 0.7186, 0.9492], ["O", 0.4439, 0.9362, 0.5574], ["Y", 0.1973, 0.2977, 0.7966], ["Y", 0.991, 0.7939, 0.6077], ["B", 0.3977, 0.1841, 0.7689], ["O", 0.9658, 0.8603, 0.7853], ["Y", 0.0242, 0.9082, 0.7157], ["O", 0.4305, 0.022, 0.4798], ["O", 0.9443, 0.1047, 0.7314], ["B", 0.1844, 0.9599, 0.6172], ["B", 0.7824, 0.8964, 0.5677], ["B", 0.9494, 0.2979, 0.855], ["O", 0.5271, 0.7696, 0.7177], ["Y", 0.4212, 0.625, 0.8926], ["O", 0.7991, 0.0066, 0.6446], ["O", 0.6132, 0.6759, 0.8575], ["O", 0.195, 0.5526, 0.6979], ["O", 0.2007, 0.5136, 0.8003], ["B", 0.4535, 0.8071, 0.682], ["O", 0.8639, 0.582, 0.8089], ["O", 0.1131, 0.4686, 0.5259], ["O", 0.8522, 0.4234, 0.7579], ["O", 0.7247, 0.2463, 0.5374], ["O", 0.9994, 0.2818, 0.5199], ["O", 0.7792, 0.5488, 0.9481], ["B", 0.1256, 0.5529, 0.5576], ["Y", 0.9565, 0.4552, 0.6227], ["O", 0.1048, 0.6229, 0.99], ["O", 0.5144, 0.1594, 0.5991], ["O", 0.7859, 0.7782, 0.8833], ["O", 0.4532, 0.9311, 0.6748], ["O", 0.363, 0.4354, 0.9046], ["O", 0.0587, 0.3162, 0.9514], ["O", 0.0769, 0.2727, 0.7461], ["B", 0.5499, 0.8689, 0.5616], ["O", 0.4247, 0.2068, 0.9547], ["B", 0.4789, 0.9083, 0.8757], ["O", 0.8285, 0.003, 0.8201], ["O", 0.2688, 0.2597, 0.8809], ["O", 0.7252, 0.2813, 0.9307], ["B", 0.2879, 0.8729, 0.8393], ["O", 0.3953, 0.8203, 0.8625], ["O", 0.1463, 0.923, 0.5764], ["O", 0.9148, 0.1921, 0.8358], ["N", 0.6315, 0.1265, 0.4521], ["O", 0.1066, 0.1424, 0.6851], ["O", 0.4117, 0.2961, 0.7877], ["O", 0.4806, 0.1339, 0.7399], ["B", 0.0226, 0.395, 0.5087], ["Y", 0.7025, 0.6155, 0.553], ["Y", 0.595, 0.3268, 0.818], ["B", 0.3036, 0.2383, 0.5125], ["O", 0.3953, 0.7239, 0.6597], ["Y", 0.2816, 0.9408, 0.5211], ["O", 0.0648, 0.701, 0.7283], ["O", 0.1773, 0.7886, 0.8341], ["O", 0.3323, 0.9195, 0.8016], ["O", 0.7653, 0.0101, 0.9452], ["O", 0.4732, 0.4666, 0.4807], ["Y", 0.2836, 0.0858, 0.9193], ["N", 0.6588, 0.9443, 0.5661], ["O", 0.4478, 0.0189, 0.8891], ["O", 0.3474, 0.6007, 0.7529], ["B", 0.4662, 0.4164, 0.5227], ["O", 0.0616, 0.3421, 0.8468], ["O", 0.7787, 0.4408, 0.6678], ["O", 0.8802, 0.8718, 0.4512], ["O", 0.1244, 0.62, 0.4462], ["Y", 0.6068, 0.1346, 0.9124], ["Y", 0.1491, 0.4262, 0.903], ["Y", 0.6039, 0.033, 0.6396], ["B", 0.1133, 0.6782, 0.8983], ["Y", 0.8165, 0.2793, 0.7129], ["O", 0.0609, 0.1525, 0.6106], ["O", 0.0346, 0.6217, 0.5728], ["Y", 0.0438, 0.6659, 0.7948], ["O", 0.2485, 0.258, 0.4734], ["O", 0.6913, 0.8894, 0.6931], ["O", 0.1419, 0.3914, 0.6105], ["Y", 0.3311, 0.2282, 0.5986], ["N", 0.2862, 0.1213, 0.773], ["O", 0.0276, 0.6215, 0.6581], ["O", 0.6858, 0.423, 0.8732], ["B", 0.796, 0.5034, 0.7825], ["B", 0.5959, 0.1805, 0.7305], ["N", 0.3475, 0.9164, 0.9741], ["B", 0.3133, 0.5612, 0.7937], ["O", 0.2763, 0.7843, 0.4795], ["B", 0.2423, 0.4615, 0.6081], ["B", 0.0932, 0.6281, 0.6941], ["O", 0.8822, 0.3616, 0.8845]]}, "definitions": "The barrier for holes is the channel's valence edge less the insulator's, and that for electrons is the insulator's conduction edge less the channel's. By our own rule, the glass's valence edge passes over one filled level for every 20 anions, which in oxides usually puts it 0.2 to 0.7 eV under the highest, and with nitrogen can put it further. Its conduction edge passes over up to as many empty levels that are spread over fewer than ten atoms.", "run_times": ["r²SCAN and HSE06 on the channel's crystal in our DFT code (8 atoms): 120 s on 16 vCPUs (Intel Xeon).", "melt, quench and vibrations of the glass with PET-MAD, 6 runs (114 atoms): 2,441 to 2,933 s each on 4 vCPUs (AMD EPYC).", "r²SCAN relaxation of the glass in our DFT code, 6 runs (114 atoms): 241 to 974 s each on 16 vCPUs (AMD EPYC, Intel Xeon).", "levels of the glass in our DFT code, once with HSE06 and twice with dielectric-dependent PBE0, 6 runs (114 atoms): 187 to 387 s each on 16 vCPUs (AMD EPYC, Intel Xeon).", "melt and quench of the insulator on the channel with PET-MAD, 10 runs (237 atoms): 617 to 4,186 s each on 16 vCPUs (AMD EPYC, Intel Xeon).", "r²SCAN relaxation of the stack in our DFT code, 10 runs (237 atoms): 182 to 443 s each on 16 vCPUs (AMD EPYC, Intel Xeon)."]}